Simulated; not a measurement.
{"formula": "Sn", "space_group": "Fd-3m", "property": "the optical frequencies, with the atoms that move in each", "method": {"name": "lattice dynamics at Γ, starting from the crystal as relaxed in r²SCAN0", "program": "our DFT code", "run_in": "r²SCAN0", "as_run": ["Our DFT code calculated the vibrations at Γ by perturbation theory in r²SCAN0, for the relaxed crystal."], "in_general": "The harmonic frequencies at the zone centre of the primitive cell are calculated in the ground state's own method and magnetic order, for a metal or an insulator. They leave out the longitudinal shift, anharmonicity and the rest of the zone, so they can't show that a crystal is stable. Against 15 or more crystals' measurements, r²SCAN's and HSE06's highest frequency was typically 2 or 3% off, more if soft. Our DFT code gives the force constants, or VASP the forces on displaced atoms, from which our own scripts take them. The scripts impose the crystal's symmetry and the acoustic sum rule, and find the modes."}, "notes": ["Our DFT code calculated the vibrations at Γ by perturbation theory in r²SCAN0, for the relaxed crystal."], "structure": {"origin_choice": 2, "cell": {"a": 6.504}, "sites": [["Sn", "8a", 0.125, 0.125, 0.125]], "relaxed_in": "r²SCAN0", "starting_structure": "a measured one from the Crystallography Open Database"}, "values": {"lowest_optical_vibration_at_Γ_in_cm⁻¹": 204, "highest_vibration_at_Γ_without_the_longitudinal_shift_in_cm⁻¹": 204}, "notes_on_the_results": {"notes": ["Optical vibrations at Γ in cm⁻¹: 204 (×3).", "The root mean square of all the frequencies at Γ, with the three acoustic ones as zero, is 145 cm⁻¹."]}, "run_times": {"this_calculation": ["Our DFT code, r²SCAN0 DFPT Γ-point phonons with their ground state (2 atoms, 8×8×8 k-mesh): 48 s on 32 vCPUs (Intel Xeon)."]}}